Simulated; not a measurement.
{"formula": "SrCaFe2O5", "space_group": "Pna2_1", "property": "refractive index and optical absorption", "method": {"name": "r²SCAN+U by independent particles, moved to HSE06's gap, without excitons, local fields, phonons or spin–orbit coupling", "program": "dft", "known_error": "We have no test on magnets, and in our tests on 54 other crystals with direct gaps over 1.2 eV, it missed the refractive index measured below the gap by 3% on average."}, "notes": ["In a magnet one shift for all transitions is crude, and those within an ion's own shell, which colour many such crystals, are missing.", "The onsets share the error of HSE06's gap. In our tests on 44 magnetic insulators of 3d metals, HSE06 missed the measured gap, mostly an edge of absorption, by 0.7 eV on average, and was usually too wide.", "Coordinates of k are in the reciprocal axes of the conventional cell.", "The remaining notes are on the crystal's structure and ground state.", "In our tests on oxides, the gap in r²SCAN with a U missed measured ones by 0.5 eV on average, and was about as often too wide as too narrow.", "r²SCAN+U can choose the wrong magnetic order, or give one to a crystal that really has none."], "values": {"refractive_index_at_long_wavelengths": 2.03, "electronic_permittivity": 4.13, "refractive_index_at_589_nm": 2.11, "refractive_index_at_589_nm_by_polarisation": {"along a": 2.09, "along b": 2.1, "along c": 2.13}, "birefringence_at_long_wavelengths": 0.037, "birefringence_at_589_nm": 0.041, "abbe_number": 18, "onset_of_direct_absorption_at_1_per_μm_eV": 3.58, "onset_above_band_gap_eV": 0.32, "onset_of_direct_absorption_at_10_per_μm_eV": 4.27, "direct_absorption_at_589_nm_per_μm": 0, "efficiency_of_an_ideal_solar_cell_0.5_μm_thick_by_direct_absorption_percent": 1.1}, "structure": {"cell": {"a": 5.48, "b": 5.655, "c": 15.115}, "sites": [["Sr", "4a", 0.0112, 0.017, 0], ["Ca", "4a", 0.0097, 0.0272, 0.2845], ["Fe", "4a", 0.0061, 0.5004, 0.8837], ["Fe", "4a", 0.0493, 0.5694, 0.1438], ["O", "4a", 0.0018, 0.5456, 0.5297], ["O", "4a", 0.0375, 0.5755, 0.7485], ["O", "4a", 0.1079, 0.1298, 0.6491], ["O", "4a", 0.242, 0.2501, 0.3964], ["O", "4a", 0.2452, 0.7474, 0.3733]], "relaxed_in": "r²SCAN+U (U = 2.5 eV on Fe)", "starting_structure": "a calculated one from the Open Quantum Materials Database"}, "ground_state": {"method": "r²SCAN+U", "program": "dft", "energy_above_hull_meV_per_atom": 0, "magnetic_order": "antiferromagnetic"}, "notes_on_the_results": {"notes": ["Every transition is moved up by 1.01 eV, which makes the least direct gap 3.33 eV, as in HSE06. The band gap in HSE06 is 3.26 eV, and without phonons nothing is absorbed between the two.", "The transition across r²SCAN+U's least direct gap, at the zone-boundary point k = (0, 0.5, 0), is weak: its Kane energy 2|p|²/m is 0.02 eV, as a mean over polarisations (0.03 along a, 0.02 along b and 0.00 along c). That is summed over the 2 transitions within about 0.03 eV of the lowest. The first transition at that point whose mean Kane energy is 1 eV or more lies 1.52 eV higher.", "Some polarisation reaches 1 per μm at 3.57 eV, and at 3.82 eV all of them do, a spread of 0.26 eV. By axis, it is first reached at 3.57 eV along a, 3.57 eV along b and 3.82 eV along c.", "Up to 10 eV, the mean ε₂, smoothed by 0.1 eV, has a peak of 6.8 at 5.2 eV."]}, "run_times": {"this_property": ["HSE06 single point with band energies (36 atoms, 18 k-points, bands at 6 k-points, spin-polarised): 1.8 min on 32 vCPUs (Intel Xeon).", "r²SCAN+U single point with independent-particle optics (36 atoms, 100 k-points, 50-point k-mesh for the optics, 347 bands, k·p interpolation between the k-points, spin-polarised): 4.7 min on 16 vCPUs (AMD EPYC).", "r²SCAN+U single point with independent-particle optics (36 atoms, 100 k-points, 1 k-point for the optics, 130 empty bands, spin-polarised): 5.7 min on 16 vCPUs (Intel Xeon).", "Together these used 3.7 vCPU-hours."]}}